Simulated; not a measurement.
{"formula": "Sr2H2S", "space_group": "P-3m1", "property": "band gap", "method": {"name": "HSE06, without phonons or spin–orbit coupling, but for the values that name the coupling", "program": "dft", "known_error": "In our tests on 150 semiconductors to which it gave 1 to 4 eV, HSE06 missed the measured gap by 0.3 eV on average, and was up to about 1 eV too narrow in ionic ones."}, "structure": {"cell": {"a": 4.214, "c": 6.885}, "sites": [["Sr", "2d", "1/3", "2/3", 0.2537], ["H", "2d", "1/3", "2/3", 0.6193], ["S", "1a", 0, 0, 0]], "relaxed_in": "r²SCAN", "starting_structure": "a calculated one, made by putting other elements into a structure from the Materials Project or the Crystallography Open Database and relaxing it with the learned potential PET-OMat"}, "values": {"band_gap_eV": 2.85, "gap_type": "indirect", "valence_top_at": "Γ", "conduction_bottom_at": "M", "least_direct_gap_eV": 4.09, "least_direct_gap_at": "M", "band_gap_with_spin_orbit_eV": 2.85}, "ground_state": {"method": "r²SCAN", "program": "dft", "energy_above_hull_meV_per_atom": 24, "band_gap_eV": 2.27, "magnetic_order": "none"}, "notes_on_the_results": {"notes": ["Spin–orbit coupling doesn't change the gap in r²SCAN on this structure, and so is taken not to change HSE06's."]}, "run_times": {"this_property": ["HSE06 single point (5 atoms, 144 k-points): 11 s on 16 vCPUs (Intel Xeon).", "r²SCAN+SOC single point with band energies (5 atoms, 144 k-points, with a search for the band edges over many further k-points): 6 s on 16 vCPUs (Intel Xeon).", "Together these used 4.5 vCPU-minutes.", "Of these, the runs added for a study of the band edges with spin–orbit coupling (methods run: r²SCAN+SOC) used 96 vCPU-seconds.", "A calculation may also rest on runs that weren't added for it."]}}